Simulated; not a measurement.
{"formula": "SrCu2AlS4", "space_group": "I-42m", "property": "orbital make-up of the electronic states", "method": {"name": "r²SCAN, with Löwdin's projections of the states", "program": "our DFT code", "known_error": "In our tests on 61 crystals, our DFT code and VASP agreed within 0.05 eV on a centre and 1 point on a share nine times in ten, but another choice of orbitals often changes a share by 10 to 60% of itself, and typically moves a centre by 0.1 eV, or by 0.3 for an early metal's d and 0.7 for a metal's p."}, "notes": ["Our DFT code projects the states on free atoms' orbitals, made orthogonal by Löwdin's method, and our own script averages over energy, so counts and shares are approximate.", "A shell's centre is the mean energy of the middle 80% of its filled states, over all its element's atoms, and its marks are the means around their 10% and 90% points. Its count includes its share of the bonds, so a formally empty shell has one too.", "Energies are from the Fermi level, and states are counted down to −12 eV, or −17 for Al 3p and S 3p. A shell may have gaps between its marks, so its centre is a mean and needn't be a level. Weight in a distant band can pull a mark far out, and the centre too.", "Densities of states are of both spins, and are converged to about 5%, except beside narrow peaks and in dips. Those at the Fermi level are averaged over about 0.1 eV, so beside a steep edge they take in its tail.", "The rest of the states lies in shells that aren't named, such as most elements' outer s, or in no orbital, as between the atoms. Most metals' empty p shells aren't projected on, so their neighbours' counts and shares take in part of that weight.", "The empty d shell of Sr is projected on for the shares, and not for the counts.", "The d shell of Sr is wide enough to take in part of the neighbours' states, so its weight at the Fermi level can be too high."], "caution": "The crystal's structure or ground state is in some doubt; see the notes after the results.", "structure": {"cell": {"a": 6.36, "c": 7.799}, "sites": [["Sr", "2a", 0, 0, 0], ["Cu", "4d", 0, 0.5, 0.25], ["Al", "2b", 0, 0, 0.5], ["S", "8i", 0.2022, 0.2022, 0.3305]], "relaxed_in": "r²SCAN", "starting_structure": "a calculated one from the Alexandria database"}, "values": {"filled_shells": {"Cu 3d": {"electrons_per_atom": 9.6, "centre_eV": -2.28, "lower_mark_eV": -3.9, "upper_mark_eV": -1.1}, "Al 3p": {"electrons_per_atom": 1.6, "centre_eV": null, "lower_mark_eV": null, "upper_mark_eV": -2.4}, "S 3p": {"electrons_per_atom": 5.0, "centre_eV": -3.31, "lower_mark_eV": -5.5, "upper_mark_eV": -1.1}}, "states_at_the_fermi_level_per_eV_per_atom": 0.34, "mean_states_per_eV_per_atom_in_ranges_from_the_fermi_level": {"−1.5 to 0 eV": 0.55, "−0.3 to 0 eV": 0.34, "0 to 0.3 eV": 0.36, "0 to 1.5 eV": 0.083}, "shares_at_the_fermi_level_percent": {"S 3p": 48, "Cu 3d": 43, "Al 3p": 1, "Sr 4d": 1, "the rest": 6}, "states_at_the_fermi_level_per_eV_per_atom_of_its_element": {"Sr 4d": 0.036, "Cu 3d": 0.59, "Al 3p": 0.039, "S 3p": 0.33}}, "ground_state": {"method": "r²SCAN", "program": "our DFT code", "energy_above_hull_meV_per_atom": 54, "magnetic_order": "antiferromagnetic", "kind_of_order_is_decided_in_this_method": false}, "notes_on_the_results": {"notes": ["Part of Al 3p lies far down, among the s bands, which pull its lower mark down to −13.2 eV, and can pull its centre too, which comes out at −7.48 eV, so neither is given as a value.", "Within 1.5 eV of the Fermi level the density of states, per eV and atom and averaged over about 0.1 eV, is highest (1.16) at −1.40 eV. Within 1.5 eV of the Fermi level it is lowest (0.000) at +1.35 eV.", "The remaining notes are on the crystal's structure and ground state.", "The magnetic order is undecided, since the lowest states are too close to rank with confidence. Only some starts reach its moments, and DFT often gives such a metal moments that the real one lacks, so this one's may not be real."]}, "run_times": {"this_property": ["Our DFT code, r²SCAN single point with density of states, 2 runs (16 atoms, 180 k-points, 1,089-point k-mesh for the density of states, spin-polarised): 46 to 56 s each on 16 vCPUs (AMD EPYC).", "Of these, the runs added for the analysis of the shells (methods run: r²SCAN) used 15 vCPU-minutes.", "Of these, the runs added for the analysis of the Fermi level (methods run: r²SCAN) used 12 vCPU-minutes.", "A calculation may also rest on runs that weren't added for it."]}}